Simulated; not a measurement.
{"formula": "LiMg2ReN4", "space_group": "Pmn2_1", "property": "lattice thermal conductivity", "of": {"temperature_K": 600}, "method": {"name": "the phonons' Boltzmann equation with three-phonon, four-phonon and isotope scattering, and wave-like tunnelling between branches, on forces from r²SCAN", "program": "The DFT code, phono3py 4.13 and FourPhonon 1.3, with our own scripts for the force constants", "known_error": "In our test of r²SCAN near 300 K on 44 crystals that are bonded in three dimensions, it lay typically 13% above single crystals' measured values and 50% above polycrystals', and one in ten was off by a factor of 2."}, "notes": ["The crystal is taken as perfectly ordered, and any mixing of its elements on one kind of site, as in a solid solution, would usually lower the conductivity, and greatly if their masses differ widely.", "The conductivity is a mean over directions, for the perfect lattice as it is at 0 K, whether or not that survives to this temperature.", "The force constants were fitted to the forces in 86 randomly displaced supercells, with Born charges found by perturbation theory with r²SCAN.", "The strongest bonds set the cubic forces' share, which says little of a loosely held atom.", "The carriers' medians are weighted by the heat that each mode carries, and that of the free path needn't be the product of the other two. These medians follow whichever modes still carry the heat, so more scattering can raise them.", "Branches are counted from the lowest at each wavevector.", "The phonons' mesh has 441 wavevectors, and a listed mode's share of the heat is that of all its equivalent wavevectors together. The modes nearest Γ also stand for the longer waves that the mesh misses, so their shares, and those of the lowest frequencies, depend on the mesh.", "Tunnelling between branches is in the conductivity, and is left out of the shares of the heat and of the medians.", "An element's sites are numbered in the order in which the structure lists them.", "Wavevectors q are in the reciprocal axes of the conventional cell.", "The values leave out spin–orbit coupling.", "The remaining notes are on the crystal's structure and ground state.", "The gap in r²SCAN is typically 20 to 30% too narrow, by our tests."], "values": {"conductivity_W_per_m_K": 7.2, "conductivity_by_axis_W_per_m_K": {"a": 6.3, "b": 6.9, "c": 8.3}, "isotopically_pure_conductivity_W_per_m_K": 7.2, "conductivity_in_100_nm_grains_W_per_m_K": 5.1, "conductivity_by_axis_within_one_100_nm_grain_W_per_m_K": {"a": 4.5, "b": 4.6, "c": 6.3}, "frequency_below_which_heat_is_carried_in_100_nm_grains_cm-1": {"50%": 89, "90%": 236}, "percent_of_heat_by_the_lowest_three_branches_in_100_nm_grains": 63, "lattice_thermal_diffusivity_mm2_per_s": 2.4, "isochoric_heat_capacity_MJ_per_m3_K": 2.95, "heat_carriers": {"median_free_path_nm": 28, "median_speed_km_per_s": 3.1, "median_lifetime_ps": 8.9, "percent_of_heat_capacity_that_carries_half_the_heat": 1.3}, "frequency_below_which_heat_is_carried_cm-1": {"50%": 72, "90%": 211}, "percent_of_heat_by_frequency_cm-1": {"0 to 50": 28, "50 to 100": 41, "100 to 150": 11, "150 to 200": 7, "200 to 250": 6, "250 to 300": 3, "over 300": 3}, "percent_of_heat_by_branch": {"1": 26, "2": 30, "3": 17, "4": 3, "5": 3, "6": 1, "7 to 48": 19}, "modes_that_carry_the_most_heat": [{"branch": 2, "at": "q = (0, 0, 1/9)", "equivalent_wavevectors": 2, "frequency_cm-1": 24, "speed_km_per_s": 3.3, "lifetime_ps": 96, "percent_of_heat": 2.5}, {"branch": 3, "at": "q = (0, 1/7, 0)", "equivalent_wavevectors": 2, "frequency_cm-1": 51, "speed_km_per_s": 5.8, "lifetime_ps": 24, "percent_of_heat": 2.5}, {"branch": 1, "at": "q = (0, 1/7, 0)", "equivalent_wavevectors": 2, "frequency_cm-1": 28, "speed_km_per_s": 3.2, "lifetime_ps": 76, "percent_of_heat": 2.4}, {"branch": 2, "at": "q = (1/7, 0, 0)", "equivalent_wavevectors": 2, "frequency_cm-1": 25, "speed_km_per_s": 3.6, "lifetime_ps": 72, "percent_of_heat": 2.2}, {"branch": 2, "at": "q = (0, 1/7, 1/9)", "equivalent_wavevectors": 4, "frequency_cm-1": 37, "speed_km_per_s": 3.3, "lifetime_ps": 44, "percent_of_heat": 2.2}, {"branch": 2, "at": "q = (1/7, 1/7, 1/9)", "equivalent_wavevectors": 8, "frequency_cm-1": 42, "speed_km_per_s": 3.1, "lifetime_ps": 25, "percent_of_heat": 2.0}, {"branch": 1, "at": "q = (1/7, 0, 0)", "equivalent_wavevectors": 2, "frequency_cm-1": 22, "speed_km_per_s": 3.2, "lifetime_ps": 70, "percent_of_heat": 1.7}, {"branch": 1, "at": "q = (0, 0, 1/9)", "equivalent_wavevectors": 2, "frequency_cm-1": 22, "speed_km_per_s": 3.1, "lifetime_ps": 74, "percent_of_heat": 1.7}], "heat_capacity_weighted_anharmonic_linewidth_percent_of_frequency": 2.9, "cubic_forces_at_classical_thermal_displacements_percent_of_harmonic": 21, "four_phonon_percent_of_heat_carrying_phonons_scattering": 8, "tunnelling_percent_of_conductivity": 6}, "structure": {"cell": {"a": 6.767, "b": 5.693, "c": 5.24}, "sites": [["Li", "2a", 0, 0.1583, 0], ["Mg", "4b", 0.2468, 0.3258, 0.4978], ["Re", "2a", 0, 0.8266, 0.4896], ["N", "2a", 0, 0.1307, 0.593], ["N", "2a", 0, 0.8174, 0.1457], ["N", "4b", 0.2212, 0.6777, 0.6002]], "relaxed_in": "r²SCAN", "starting_structure": "a calculated one from the Alexandria database"}, "ground_state": {"method": "r²SCAN", "program": "dft", "energy_above_hull_meV_per_atom": 0, "magnetic_order": "none"}, "notes_on_the_results": {"notes": ["The conductivity would be 9% higher without four-phonon scattering, and 1% lower in the relaxation-time approximation.", "Our own correction for the longest sound waves, which phono3py's mesh samples poorly, gives 12% of the conductivity.", "The grains' walls are taken to scatter every phonon. The conductivity in grains includes 0.46 W/(m K) of tunnelling, which was calculated again with the walls' scattering added to the modes' widths. The values by axis within one grain include tunnelling.", "Tunnelling isn't calculated again for the mean values without four-phonon scattering and with one isotope of each element, but is held at 0.46 W/(m K).", "By the fitted force constants, the lowest optical mode at Γ is 120 cm⁻¹, moving the atoms mostly along a, with 77% of its kinetic energy on Re and 20% on N (19% on N3); and the lowest mode of the waves that double the cell, at q = (0, 1/2, 0), is 73 cm⁻¹, moving the atoms mostly along a, with 66% of its kinetic energy on Re, 18% on N and 14% on Mg. A mode can be low because its atoms are heavy, so these shares needn't show which atom is held most loosely.", "A separate calculation of its harmonic spectrum, by frozen waves, found no imaginary mode at its own wavevectors."]}, "run_times": {"this_property": ["Drawing of randomly displaced supercells: 2 s on 4 vCPUs (AMD EPYC).", "r²SCAN single point, 58 runs: from 6 s to 25 s (both of those: 80 atoms, 4 k-points) on 16 vCPUs, summing to 10 min.", "r²SCAN single point, 32 runs: from 12 s (80 atoms, 2 k-points) to 27 s (48 atoms, 2×2×2 k-mesh) on 4 vCPUs (Intel Xeon), summing to 9.6 min.", "r²SCAN DFPT permittivity and Born charges with their ground state (16 atoms, 48 k-points, further k-points of its own for the field's response): 10 s on 16 vCPUs (Intel Xeon).", "phono3py and FourPhonon, phonon Boltzmann transport with three-phonon scattering and randomly sampled four-phonon processes, after a fit of force constants to given forces (16 atoms, 441 three-phonon q-points): 2.8 min on 16 vCPUs (Intel Xeon).", "Together these used 4.2 vCPU-hours."]}}